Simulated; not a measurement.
{"formula": "Ir2HfAl", "space_group": "P4/mmm", "property": "orbital make-up of the electronic states", "method": {"name": "r²SCAN, with Löwdin's projections of the states", "program": "our DFT code", "known_error": "In our tests on 61 crystals, our DFT code and VASP agreed within 0.05 eV on a centre and 1 point on a share nine times in ten, but another choice of orbitals often changes a share by 10 to 60% of itself, and typically moves a centre by 0.1 eV, or by 0.3 for an early metal's d and 0.7 for a metal's p."}, "notes": ["Our DFT code projects the states on free atoms' orbitals, made orthogonal by Löwdin's method, and our own script averages over energy, so counts and shares are approximate.", "A shell's centre is the mean energy of the middle 80% of its filled states, over all its element's atoms, and its marks are the means around their 10% and 90% points. Its count includes its share of the bonds, so a formally empty shell has one too.", "Energies are from the Fermi level, and states are counted down to −12 eV, or −17 for Hf 5d and Al 3p. A shell may have gaps between its marks, so its centre is a mean and needn't be a level. Weight in a distant band can pull a mark far out, and the centre too.", "Densities of states are of both spins, and are converged to about 5%, except beside narrow peaks and in dips. Those at the Fermi level are averaged over about 0.1 eV, so beside a steep edge they take in its tail.", "The rest of the states lies in shells that aren't named, such as most elements' outer s, or in no orbital, as between the atoms. Most metals' empty p shells aren't projected on, so their neighbours' counts and shares take in part of that weight.", "These states are calculated without spin–orbit coupling, which would split Hf 5d and Ir 5d."], "caution": "The crystal's structure or ground state is in some doubt; see the notes after the results.", "structure": {"cell": {"a": 4.211, "c": 3.508}, "sites": [["Ir", "2e", 0, 0.5, 0.5], ["Hf", "1a", 0, 0, 0], ["Al", "1c", 0.5, 0.5, 0]], "relaxed_in": "r²SCAN", "starting_structure": "a calculated one from the Alexandria database"}, "values": {"filled_shells": {"Ir 5d": {"electrons_per_atom": 8.0, "centre_eV": -3.65, "lower_mark_eV": -5.8, "upper_mark_eV": -1.8}, "Hf 5d": {"electrons_per_atom": 3.0, "centre_eV": -4.23, "lower_mark_eV": -6.7, "upper_mark_eV": -1.5}, "Al 3p": {"electrons_per_atom": 2.3, "centre_eV": -4.56, "lower_mark_eV": -7.6, "upper_mark_eV": -1.6}}, "states_at_the_fermi_level_per_eV_per_atom": 0.24, "mean_states_per_eV_per_atom_in_ranges_from_the_fermi_level": {"−1.5 to 0 eV": 0.28, "−0.3 to 0 eV": 0.27, "0 to 0.3 eV": 0.21, "0 to 1.5 eV": 0.56}, "shares_at_the_fermi_level_percent": {"Ir 5d": 38, "Hf 5d": 17, "Al 3p": 10, "the rest": 35}, "states_at_the_fermi_level_per_eV_per_atom_of_its_element": {"Ir 5d": 0.18, "Hf 5d": 0.17, "Al 3p": 0.097}}, "ground_state": {"method": "r²SCAN", "program": "our DFT code", "energy_above_hull_meV_per_atom": 52, "magnetic_order": "none"}, "notes_on_the_results": {"notes": ["Within 1.5 eV of the Fermi level the density of states, per eV and atom and averaged over about 0.1 eV, is highest (1.06) at +1.05 eV. Within 1.5 eV of the Fermi level it is lowest (0.21) at +0.30 eV.", "The remaining notes are on the crystal's structure and ground state.", "The crystal lies 52 meV per atom above another structure of this formula, one from OQMD in space group I4/mmm."]}, "run_times": {"this_property": ["Our DFT code, r²SCAN single point with density of states (4 atoms, 810 k-points, 4,864-point k-mesh for the density of states): 41 s on 4 vCPUs (Intel Xeon)."]}}